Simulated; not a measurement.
{"formula": "ScTiIrO6", "space_group": "P-31c", "property": "band gap and magnetic moments under pressure", "method": {"name": "r²SCAN, from cells of slightly less and more volume with the shape and atoms relaxed, at 0 K", "program": "dft", "known_error": "In our tests of r²SCAN on nine mostly stiff crystals without moments, the gap's dE/d ln V was on average 1.0 eV from the measured one and its dE/dP 7 meV per GPa, though a soft crystal's error per GPa can be many times that, and those tests say nothing of a magnet's slopes."}, "notes": ["The remaining notes are on the crystal's structure and ground state.", "The magnetic orders were compared without spin–orbit coupling, which is strong on Ir, and can change which is lowest.", "r²SCAN can choose the wrong magnetic order, or give one to a crystal that really has none."], "caution": "Some of these results are doubtful; see the notes after them.", "values": {"gap_slope_with_pressure_meV_per_GPa": -2.5, "gap_slope_with_log_volume_eV": 0.46, "least_direct_gap_slope_with_log_volume_eV": 0.22, "log_moment_slope_with_log_volume": 0.42, "hydrostatic_bulk_modulus_GPa": 183}, "structure": {"cell": {"a": 5.027, "c": 9.184}, "sites": [["Sc", "2b", 0, 0, 0], ["Ti", "2c", "1/3", "2/3", 0.25], ["Ir", "2d", "2/3", "1/3", 0.25], ["O", "12i", 0.0004, 0.3446, 0.1343]], "relaxed_in": "r²SCAN", "starting_structure": "a calculated one from the Alexandria database"}, "ground_state": {"method": "r²SCAN", "program": "dft", "energy_above_hull_meV_per_atom": 74, "band_gap_eV": 0.05, "band_gap_with_spin_orbit_eV": 0.0, "magnetic_order": "antiferromagnetic", "kind_of_order_is_decided_in_this_method": false}, "notes_on_the_results": {"notes": ["With 1% less and more volume (steps of 0.01 in ln V), and the shape and atoms relaxed, in the same magnetic order, the pressure changes by +1.87 and −1.79 GPa, which is a bulk modulus of 183 GPa. Each 1% of volume changes a by 0.22% and c by 0.57%.", "The r²SCAN gap changes by −5 meV when squeezed and by +4 meV when stretched, so dE/d ln V is 0.46 eV and dE/dP is −2.5 meV per GPa.", "The least direct gap changes by −2 meV when squeezed and by +2 meV when stretched, so its dE/d ln V is 0.22 eV and its dE/dP is −1.2 meV per GPa.", "The integral of the spin density's size, which is 0.22 μB per atom, changes by −0.43% when squeezed and by +0.42% when stretched, so d ln m/d ln V is 0.42.", "Its elastic constants didn't settle whether the structure is mechanically stable, and these results are for it with its symmetry kept.", "A slope of under 1 eV in the volume is within the method's error, so even its sign is unsure.", "Spin–orbit coupling closes the gap in r²SCAN, so these values, which leave it out, may be far off.", "The remaining notes are on the crystal's structure and ground state.", "The magnetic order is undecided, since the lowest states are too close to rank with confidence.", "The Ir ions lie on a symmetry axis and, by a rough count from the net moment, may have their d level partly filled, and no run started from a Jahn–Teller distortion that alternates from ion to ion. So r²SCAN could have missed a gap that needs such a distortion, or an order of the orbitals or charges.", "Without a U, the gap in r²SCAN of a compound with moments on an open d shell can be several times too narrow.", "By the formula's charges, its Ir has four 5d electrons, and in an octahedron spin–orbit coupling usually leaves such an ion with no moment (J = 0). So the real crystal may well have no moments on Ir, and no order of them. In our tests K₂OsBr₆ and Ba₂YIrO₆ kept their moments even with the coupling, though both are really non-magnetic (Warzanowski et al., doi:10.1103/PhysRevB.108.125120, 2023; and Hammerath et al., arXiv:1707.06027, 2017)."]}, "run_times": {"this_property": ["r²SCAN relaxation in a fixed cell, 5 runs (18 atoms, 600 k-points, spin-polarised): from 34 s (1 step) to 68 s (4 steps) on 16 vCPUs (AMD EPYC), summing to 4.3 min.", "r²SCAN single point with band energies, 3 runs (18 atoms, 600 k-points, spin-polarised): from 39 s (bands at 146 k-points) to 54 s (bands at 153 k-points) on 16 vCPUs (AMD EPYC), summing to 2.4 min.", "Together these used 1.8 vCPU-hours."]}}